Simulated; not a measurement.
{"formula": "SrBi2Ta2O9", "space_group": "Aea2", "property": "surface energy and band edges", "of": {"face": "(0 1 0)", "terminations": ["SrO, with 2 O at 1.89 Å beneath it as cut", "2 O, with Ta at 0.20 Å beneath it as cut"]}, "method": {"name": "r²SCAN on a slab, with HSE06 for the band edges that are marked so", "program": "dft", "known_error": "In our tests on ten faces, ionisation energies were on average 0.4 eV off in HSE06 and 0.8 in r²SCAN, and up to 1.1 and 1.7 too low (MgO), and seven faces' affinities 0.3 and 0.4 eV off on average, and up to 0.9 and 1.2; the surface energy is untested."}, "notes": ["The band edges are the crystal's own, and leave out the face's states in the gap, which either side may hold.", "The cut breaks 25.8 Sr–O (2.66 to 2.83 Å) and 6.4 Ta–O (2.10 Å) bonds per nm², for the two new faces together.", "The slab's two sides differ, so its energy and stress are their means, and any pair of numbers is in the order of the terminations.", "The slab is bare and stoichiometric. A learned potential (PET-OMat) chose its cut and starting positions, from which r²SCAN relaxed it, with its middle held. A reconstruction may have been missed."], "caution": "Some of these results are doubtful; see the notes after them.", "values": {"mean_surface_energy_J_per_m2": 1.27, "ionisation_energy_eV": [3.87, 7.04], "electron_affinity_eV": [1.01, 4.18], "ionisation_energy_hse06_eV": [4.43, 7.62], "electron_affinity_hse06_eV": [0.7, 3.89], "filled_surface_states_above_valence_top_eV": 1.32, "empty_surface_states_below_conduction_bottom_eV": 0.16, "mean_tensile_surface_stress_averaged_over_directions_N_per_m": 3.5, "outer_atoms_move_out_from_slab_middle_A": [{"Sr": -0.14, "O": -0.01}, {"O": -0.1}]}, "measured": ["Measured on SrBi2Ta2O9 (Cmc21): electron affinity 3.4 eV (film, XPS)."], "structure": {"cell": {"a": 5.554, "b": 25.159, "c": 5.585}, "sites": [["Sr", "4a", 0, 0, 0], ["Bi", "8b", 0.0064, 0.2003, 0.1081], ["Ta", "8b", 0.0004, 0.0833, 0.5016], ["O", "4a", 0, 0, 0.4866], ["O", "8b", 0.0113, 0.158, 0.477], ["O", "8b", 0.2385, 0.424, 0.7305], ["O", "8b", 0.2406, 0.0744, 0.7507], ["O", "8b", 0.2455, 0.2501, 0.8035]], "relaxed_in": "r²SCAN", "starting_structure": "a calculated one from the Alexandria database", "slab": {"atoms": 56, "thickness_A": 25.2, "surface_cell": {"a": 5.55, "b": 5.59, "gamma": 90.0}}}, "ground_state": {"method": "r²SCAN", "program": "dft", "energy_above_hull_meV_per_atom": 5, "magnetic_order": "none"}, "notes_on_the_results": {"notes": ["The lowest of the face's empty states lies only 1.17 eV under the lower of the two vacuum levels. If it's on that side, it may reach well outside the face.", "The values leave out spin–orbit coupling, which takes the crystal's gap from 2.86 to 2.84 eV, and can move both band edges.", "Another cut of this face gives 1.15 J/m², as the mean of its two sides.", "The remaining notes are on the crystal's structure and ground state.", "The crystal lies 5 meV per atom above another structure of this formula, a measured one (COD 1525918) in space group Cmc2_1.", "Without spin–orbit coupling, a wide gap in r²SCAN of an oxide of Bi is typically within about 10% of the measured edge of absorption."]}, "run_times": {"this_property": ["The learned potential PET-OMat, first guess at the structure, which DFT may not use (28 atoms): 11 s on 4 vCPUs (AMD EPYC).", "The learned potential PET-OMat, screening and relaxations of candidate slabs, 5 runs: from 3.0 min (at most 128 atoms, 1 face) to 15 min (at most 128 atoms, 13 faces) on 16 vCPUs (AMD EPYC), summing to 34 min.", "r²SCAN single point, 15 runs: from 14 s (28 atoms, 16 k-points, cell with vacuum) to 17 min (140 atoms, 35 k-points, cell with vacuum) on 16 vCPUs, summing to 48 min.", "r²SCAN single point, 9 runs: from 13 s (28 atoms, 9 k-points, cell with vacuum) to 90 s (28 atoms, 40 k-points) on 4 vCPUs, summing to 3.9 min.", "r²SCAN relaxation in a fixed cell, 8 runs (cell with vacuum): from 19 s (28 atoms, 9 k-points, 6 steps) to 95 s (84 atoms, 6 k-points, 8 steps) on 16 vCPUs, summing to 6.6 min.", "r²SCAN single point with band energies, 4 runs (cell with vacuum): from 1.8 min (56 atoms, 16 k-points, bands at 28 k-points) to 3.6 min (84 atoms, 8 k-points, bands at 22 k-points) on 16 vCPUs (Intel Xeon), summing to 11 min.", "r²SCAN single point with band energies, 2 runs (28 atoms, bands at 1 k-point): 11 s (20 k-points) and 13 s (32 k-points) on 4 vCPUs (AMD EPYC).", "HSE06 single point with band energies (28 atoms, 32 k-points, bands at 1 k-point): 59 s on 16 vCPUs (Intel Xeon).", "HSE06 single point, 4 runs (cell with vacuum): from 39 s (28 atoms, 9 k-points) to 2.2 min (56 atoms, 3 k-points) on 16 vCPUs, summing to 4.5 min.", "Together these used 28 vCPU-hours.", "These runs were for 6 cuts of its faces together."]}}